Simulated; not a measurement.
{"fragment": "Cl2", "formula": "Cl2", "face": "D0₂₃-ZrAl₃(110)", "about": "Part of a network of reactions for the thermal atomic layer deposition of ZrAl3 on itself. The slab was cut from the crystal at rev-vdW-DF2's lattice (a = 4.007, c = 17.296 Å), and is 8.6 Å thick, with its lowest 57% of atoms held and Al outermost. In rev-vdW-DF2 it had the lowest surface energy of 26 endings of 5 low-index faces that aren't polar, each in its smallest cell, at chemical potentials midway between those of the film's equilibria with its two neighbouring solids. In rev-vdW-DF2's tests of this slab with Cl, CO and an adatom, a finer k-mesh than the energies' moved an energy of adsorption by up to 0.03 eV (1.9%), a wider cell (where the site was the same) by 0.01 eV (0.7%), and more held layers by 0.05 eV (3.6%), where the percentages are of those energies' mean size. The film is taken to be this form of the crystal, though it may grow in another, or be amorphous.", "method": "Plane-wave PAW DFT. rev-vdW-DF2 made the structures and vibrations, from starts that learned potentials proposed, and r²SCAN+rVV10, optB88-vdW and RPBE are single points on those structures. optB88-vdW is close kin to rev-vdW-DF2, so their agreement shows little, and RPBE has no dispersion, so it binds large fragments too weakly. A star marks what is adsorbed. Each fragment is alone in its cell on a clean face, where a film that grows is crowded and rough. Energies are electronic, with no zero-point energy unless they say so. The slab is Al66Zr18, with its lowest 48 atoms held, in a cell of 1.47 nm² by 22.5 Å, with a dipole correction. Its k-mesh is 2×2 shifted for structures and 3×3 shifted for energies, which are extrapolated from a Gaussian smearing of 0.2 eV. Each energy had a search for lower electronic states. rev-vdW-DF2's also tested for a magnet, and the other methods have spin only where it found one. Free molecules and solids were relaxed in rev-vdW-DF2 too, in cells and meshes of their own, and each method has one cutoff for them and the slab. Atoms count as bonded within 1.22 times the sum of their covalent radii plus 0.1 Å, and hollows of different stacking aren't told apart. Wavenumbers are with the slab held still, so by the reduced mass the stretch of a bond to one of its atoms is too low, by up to about half where that atom is much the lighter.", "search": "The learned potential PET-MAD relaxed 40 starts, which were made by docking it at random sites. Another learned potential relaxed 48 more starts. DFT relaxed 2 of the proposed structures.", "known_errors": ["Against 9 binding energies of H, O and small molecules on Ru, Rh and Ir, derived from measurements, the mean absolute error was 0.33 eV (29% of the mean size) in rev-vdW-DF2, 0.49 (43%) in r²SCAN+rVV10, 0.33 (29%) in optB88-vdW and 0.29 (25%) in RPBE. In rev-vdW-DF2, all of them were too strong. RPBE's error is mostly that of NH₃ and two alkanes, which it binds too weakly or not at all. In rev-vdW-DF2, 7 differences between them of over 0.2 eV (0.61 on average) were 25% off, and 100% had the right sign. So rev-vdW-DF2 missed our pass mark (0.2 eV and 25%, with differences under 50% off and 85% right in sign). Trends between faces are barely tested. No measured case had a halogen, a precursor or a large ligand, or was on Mo or a compound.", "A random 75 early fragments were searched again, about three times as hard and from another seed. In rev-vdW-DF2 that found a state over 0.1 eV lower (3% of a mean formation energy) in 6 of them, by at most 0.8 eV. The larger ones among them had had about 50 to 65 starts on PET-MAD, where later ones have 112."], "first_starts_that_became_something_else_on_PET-MAD": {"2 Cl*": 40}, "outcome": "No minimum was found in which it stays whole. In rev-vdW-DF2 the lowest of its starts relaxed to 2 Cl*.", "run_times": ["a search for a fragment's poses with the learned potential PET-MAD (86 atoms): 177 s on 16 vCPUs (Intel Xeon).", "relaxations with a learned potential, and not DFT (86 atoms): 9 s on one shared H100.", "rev-vdW-DF2 relaxation of a slab, 3 runs (84 to 86 atoms): 34 to 65 s each on 16 vCPUs (Intel Xeon).", "rev-vdW-DF2 single point on a slab, with a search for lower electronic states, 2 runs (84 atoms): 20 to 526 s each on 16 vCPUs (AMD EPYC, Intel Xeon).", "r²SCAN+rVV10 single point on a slab, with a search for lower electronic states (84 atoms): 74 s on 16 vCPUs (AMD EPYC).", "optB88-vdW single point on a slab, with a search for lower electronic states (84 atoms): 95 s on 16 vCPUs (Intel Xeon).", "RPBE single point on a slab, with a search for lower electronic states (84 atoms): 25 s on 16 vCPUs (AMD EPYC)."]}